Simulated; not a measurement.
{"series": "Guests making the same hops into vacancies of amorphous TiB₂, in which only the guest changes", "guest": "P", "host": "amorphous TiB₂", "what": "One P atom on a site of Ti, hopping into a vacancy of that site's element beside it. A real glass needn't diffuse by vacancies, which can close up, above all when it's warm.", "method": "Plane-wave PAW DFT in our DFT code, in neutral cells at the host's own lattice, with a Gaussian smearing of 0.1 eV and no vibrational terms. r²SCAN relaxed the atoms to about 0.025 eV/Å, and ran climbing-image elastic bands to 0.06, at the one k-point (¼, ¼, ¼) and without the program's default test that a top has only one unstable direction. Its energies are single points with a search for lower electronic states, on a shifted 2×2×2 mesh, with a smooth cutoff centred on 510 eV, and are extrapolated to no smearing. PBEsol and RPBE have the same structures, scaled to the host's volume in that functional, with no relaxation or search of their own, so a very low barrier can come out negative. They start from r²SCAN's state, or for a foreign guest from V to Ni afresh, with a moment on it.", "search": "The learned potential PET-MAD-S 1.6 tried 24 random vacancies, each with up to three of its nearest like atoms. 24 stayed open at both ends of a hop with a barrier, and each took its easiest such hop. r²SCAN ran 12 of them for the host's own atom, and these are among those that it confirmed. So they aren't a fair sample of all its sites, and probably favour that atom over a guest. A guest starts from that atom's band. The potential also relaxed three bowed paths for it, and r²SCAN ran the lowest that went another way, if that was about as low. Other neighbours' hops, and the vacancy's way back round the guest, weren't tried.", "definitions": "The substitution energy is that of exchanging a host atom for the guest, with both elements as reservoirs. It and the binding count from any lower state to which the host relaxed once its atom was put back (host_settled_by_eV). A vacancy's formation energy is against its own element too. The binding is positive where the guest makes the vacancy cheaper to form. The barrier is the path's top over its start. The activation over the host's own atom is the guest's barrier, less that atom's on the same hop and less the binding. An element's reference is its crystal, relaxed in each functional: black P, which swells by over 30% in RPBE; hexagonal close-packed Ti. A rate is (kT/h) exp(−barrier/kT), with that prefactor assumed, for a guest that is already at the start. It ignores the hop back, and so is no rate of diffusion. Neighbours lie within 0.45 Å of the sum of the two covalent radii. Charges and volumes are Bader's, and are null where the program warned of unstable basins at or beside the guest, and for Be, whose charges proved erratic. Moments are Hirshfeld's, and in a host that is otherwise no magnet a small one on the cell alone may be an artefact. atoms_near lists those within 3.6 Å of the guest, by their x, y and z from it in Å. band is at the one k-point, and gives each image's distance of the guest from its start in Å, and its energy in eV. Of the other bands, an unfinished one was usually stopped as too high, so its top is no saddle, and one to no well ends under 0.05 eV below its top. band's_warnings are the program's own codes. estimated_change_at_a_relaxed_volume_eV comes from the pressures and the bulk modulus, and isn't included in any value.", "lab_check": "This sort of host hasn't been checked. In metallic glasses, changes between guests in the main method's mean activation over the host's own atom missed those in measured activation energies of diffusion by 105% of their size.", "known_errors": "Sites differ, and one guest's barriers in one host scatter by a median 60% of their mean. A missed path leaves a barrier too high. Twice as many bowed paths from another seed moved 48 barriers by a mean of 0.000 eV (0.0% of their mean size). Going from the one k-point to the mesh moved 1309 barriers of voids and vacancies by a mean of 0.05 eV (5% of their mean size), and a 3×3×3 mesh then moved 16 voids' barriers by a mean of 0.02 eV (1% of their mean size). VASP's r²SCAN, on the same structures, differed from 23 barriers by a mean of 0.005 eV (0.5% of their mean size). The test of a top's order left 13 voids' barriers unchanged, 12 of them in metallic glasses. Three more, in trial cells of nitrides, gave no comparison, as the repeat found a lower start. No larger cell was tried.", "the_host": {"cells": "3 periodic cells with no surface, chosen from four or five for a low energy and no strong Bragg peak, though so small a cell can be partly ordered or demixed. Learned potentials quenched them from the melt (NEP89, under 1 GPa, at about 100 and 500 K/ps). The learned PET-MAD-S 1.6 annealed each briefly and kept whichever of 450 or more local disturbances, swaps of unlike atoms among them, lowered it, and r²SCAN relaxed it to about zero stress. Such a glass can still settle further, and a deposited film can be more porous, less pure or crystalline.", "atoms_in_a_cell": {"B": 80, "Ti": 40}, "in_r²SCAN_without_spin": {"density_g_cm3": 4.17, "one_cell's_rough_bulk_modulus_GPa": 210, "states_at_the_Fermi_level_per_eV_and_atom": 0.28, "mean_Bader_charges_e": {"B": -0.72, "Ti": 1.43}}}, "over_the_hops": {"on_Ti_sites": {"substitution_energy_eV": {"count": 4, "mean": {"r²SCAN": 3.82, "PBEsol": 3.54, "RPBE": 3.58}, "r²SCAN's_range": [3.51, 4.27], "r²SCAN's_standard_error": 0.16, "methods'_agreement_beyond_0.05_eV": {"on_each_member's_sign": {"agree": 4, "disagree": 0}, "on_each_pair's_order": {"agree": 5, "disagree": 0, "too_close_to_tell": 1}}}, "binding_to_the_vacancy_eV": {"count": 2, "mean": {"r²SCAN": 0.18, "PBEsol": 0.13, "RPBE": 0.18}, "r²SCAN's_range": [-0.33, 0.69], "r²SCAN's_standard_error": 0.51, "methods'_agreement_beyond_0.05_eV": {"on_each_member's_sign": {"agree": 2, "disagree": 0}, "on_each_pair's_order": {"agree": 1, "disagree": 0}}}, "barrier_eV": {"count": 4, "mean": {"r²SCAN": 0.59, "PBEsol": 0.48, "RPBE": 0.56}, "r²SCAN's_range": [0.28, 0.87], "r²SCAN's_standard_error": 0.15, "methods'_agreement_beyond_0.05_eV": {"on_each_member's_sign": {"agree": 4, "disagree": 0}, "on_each_pair's_order": {"agree": 4, "disagree": 0, "too_close_to_tell": 2}}}, "activation_over_the_host's_own_atom_eV": {"count": 2, "mean": {"r²SCAN": -1.17, "PBEsol": -1.27, "RPBE": -1.13}, "r²SCAN's_range": [-1.79, -0.56], "r²SCAN's_standard_error": 0.61, "methods'_agreement_beyond_0.05_eV": {"on_each_member's_sign": {"agree": 2, "disagree": 0}, "on_each_pair's_order": {"agree": 1, "disagree": 0}}}}}, "hops": [{"hop": 1, "cell": 2, "between_sites_of": "Ti", "barrier_eV": {"r²SCAN": 0.81, "PBEsol": 0.61, "RPBE": 0.78}, "end_over_start_eV": {"r²SCAN": -0.01, "PBEsol": -0.22, "RPBE": -0.01}, "substitution_energy_eV": {"r²SCAN": 3.51, "PBEsol": 3.31, "RPBE": 3.28}, "binding_to_the_vacancy_eV": {"r²SCAN": -0.33, "PBEsol": -0.43, "RPBE": -0.33}, "activation_over_the_host's_own_atom_eV": {"r²SCAN": -0.56, "PBEsol": -0.66, "RPBE": -0.53}, "barrier_of_the_host's_own_atom_eV": {"r²SCAN": 1.7, "PBEsol": 1.71, "RPBE": 1.64}, "vacancy's_formation_energy_with_no_guest_eV": {"r²SCAN": 2.41, "PBEsol": 2.81, "RPBE": 2.27}, "log10_of_the_hop's_rate_per_s": {"100 °C": {"r²SCAN": 1.9, "PBEsol": 4.6, "RPBE": 2.3, "spread": 2.7}, "400 °C": {"r²SCAN": 7.1, "PBEsol": 8.5, "RPBE": 7.3, "spread": 1.4}}, "in_r²SCAN": {"with_no_vacancy": {"distance_from_the_site_Å": 0.7, "neighbours": {"B": {"count": 2, "shortest_Å": 1.99, "mean_Å": 2.06}, "Ti": {"count": 5, "shortest_Å": 2.49, "mean_Å": 2.7}}, "charge_e": -0.65, "volume_Å³": 15.7, "moment_μB": 0.0}, "at_the_start": {"neighbours": {"B": {"count": 2, "shortest_Å": 1.93, "mean_Å": 2.0}, "Ti": {"count": 4, "shortest_Å": 2.47, "mean_Å": 2.65}}, "charge_e": -0.66, "volume_Å³": 17.0, "moment_μB": 0.0, "atoms_near": "B -1.14 1.46 -0.53; B -1.99 -0.18 -0.54; Ti 0.93 -2.06 -1.00; Ti -0.29 0.12 -2.52; B 0.63 -1.98 1.49; Ti -1.63 -1.76 0.91; B 2.23 -1.31 0.79; B -1.57 -1.63 -1.55; B 2.53 0.35 0.99; B 1.54 1.31 2.12; B -0.29 -1.18 2.74; B 0.13 2.30 1.92; Ti 1.01 2.51 -1.33; B -1.37 2.59 0.83; B -1.19 2.35 -1.96; B -2.52 -0.38 -2.12; B 2.81 1.91 0.11; B -0.05 -3.42 0.73; B -3.46 -0.42 0.48; B 1.95 -0.64 -2.86; B 1.69 2.85 1.31"}, "at_the_top": {"neighbours": {"B": {"count": 3, "shortest_Å": 1.92, "mean_Å": 1.99}, "Ti": {"count": 3, "shortest_Å": 2.49, "mean_Å": 2.71}}, "charge_e": -0.36, "volume_Å³": 15.9, "moment_μB": 0.0, "atoms_near": "B -0.10 -1.50 1.20; B 0.39 1.92 0.44; B 1.80 0.84 0.46; B -0.84 1.01 -2.09; Ti 0.54 0.27 2.41; B 0.86 -2.34 -0.15; B -1.13 2.19 -0.77; Ti -1.38 -2.16 -0.65; B -1.70 -0.60 -2.13; B 2.88 -0.07 -0.63; Ti 2.34 -1.31 1.38; B -1.86 -1.92 1.55; B 2.44 -1.71 -0.85; B 1.94 2.46 -0.24; B -2.72 1.94 0.03; Ti -1.31 2.57 1.70; B -3.18 -0.82 -1.08; B -0.70 -1.74 2.97; B -3.23 -1.39 0.63"}, "moving_most_across_the_top": "the guest", "at_the_end": {"neighbours": {"B": {"count": 2, "shortest_Å": 1.92, "mean_Å": 1.94}, "Ti": {"count": 4, "shortest_Å": 2.42, "mean_Å": 2.7}}, "charge_e": -0.73, "volume_Å³": 17.2, "moment_μB": 0.0, "cell's_moment_μB": 0.4}, "jump_Å": 2.6, "neighbours_left_behind": 5, "other_atoms_that_moved_over_1_Å": [], "band": [[0.0, 0.0], [0.4, 0.38], [1.1, 0.78], [1.4, 0.71], [1.6, 0.86], [2.0, 0.7], [2.5, 0.17], [2.6, 0.11]], "other_bands'_tops_eV": ["0.86"], "moved_with_spin": false, "rise_in_the_cell's_pressure_from_start_to_top_GPa": -0.42, "estimated_change_at_a_relaxed_volume_eV": {"barrier": 0.0}}}, {"hop": 2, "cell": 2, "between_sites_of": "Ti", "no_binding": "The guest's places with and without the vacancy are 1.0 Å apart, so the difference between two sites might count as binding.", "doubts": ["Some of these results are doubtful; see the notes after them."], "barrier_eV": {"r²SCAN": 0.28, "PBEsol": 0.29, "RPBE": 0.28}, "end_over_start_eV": {"r²SCAN": 0.1, "PBEsol": 0.19, "RPBE": 0.14}, "substitution_energy_eV": {"r²SCAN": 3.79, "PBEsol": 3.44, "RPBE": 3.56}, "barrier_of_the_host's_own_atom_eV": {"r²SCAN": 1.49, "PBEsol": 1.47, "RPBE": 1.5}, "vacancy's_formation_energy_with_no_guest_eV": {"r²SCAN": 3.32, "PBEsol": 3.61, "RPBE": 3.05}, "log10_of_the_hop's_rate_per_s": {"100 °C": {"r²SCAN": 9.1, "PBEsol": 9.0, "RPBE": 9.1, "spread": 0.1}, "400 °C": {"r²SCAN": 11.0, "PBEsol": 11.0, "RPBE": 11.0, "spread": 0.0}}, "in_r²SCAN": {"with_no_vacancy": {"distance_from_the_site_Å": 0.6, "neighbours": {"B": {"count": 4, "shortest_Å": 2.06, "mean_Å": 2.16}, "Ti": {"count": 4, "shortest_Å": 2.47, "mean_Å": 2.69}}, "charge_e": -0.5, "volume_Å³": 15.5, "moment_μB": 0.0, "cell's_moment_μB": 0.7}, "at_the_start": {"neighbours": {"B": {"count": 3, "shortest_Å": 2.01, "mean_Å": 2.06}, "Ti": {"count": 3, "shortest_Å": 2.52, "mean_Å": 2.59}}, "charge_e": -0.69, "volume_Å³": 17.8, "moment_μB": 0.0, "cell's_moment_μB": 0.3, "atoms_near": "B 1.68 0.75 -0.81; B 0.97 -0.16 1.75; B 0.87 -0.74 -1.84; Ti -1.59 -1.62 -1.09; Ti 1.06 2.13 1.01; Ti -1.00 -1.62 1.88; B -1.17 2.49 0.39; B 0.74 -2.43 -1.57; B -2.88 -0.26 0.87; B 0.26 1.06 2.83; B 1.32 2.38 -1.39; B -0.20 2.98 -0.89; B 3.02 0.66 0.82; Ti -1.07 0.22 -3.01; B 1.23 -1.64 2.53; B -2.68 1.84 0.74; B 3.33 0.18 -0.84; B -0.09 -1.80 -2.95; B 0.25 -0.51 3.46; B -3.46 0.76 -0.41"}, "at_the_top": {"neighbours": {"B": {"count": 4, "shortest_Å": 1.99, "mean_Å": 2.13}, "Ti": {"count": 2, "shortest_Å": 2.43, "mean_Å": 2.54}}, "charge_e": -0.76, "volume_Å³": 19.2, "moment_μB": 0.0, "cell's_moment_μB": 0.4, "atoms_near": "B 0.74 -0.16 -1.84; B 0.88 0.48 1.77; B 1.60 1.44 -0.49; B 0.51 -1.78 -1.33; Ti -2.00 -1.03 -0.92; Ti -1.27 -1.00 2.09; B 1.00 -1.02 2.69; B -0.34 -1.23 -2.78; B 2.67 1.25 1.04; Ti -1.28 0.84 -2.79; Ti 0.86 2.84 1.23; B -3.09 0.31 1.06; B 3.16 0.80 -0.65; B 0.02 1.64 2.91; B 1.14 2.97 -1.15; Ti -0.64 -3.35 0.45; B 0.52 -2.58 2.25; B -1.44 3.21 0.56; B -0.40 3.48 -0.74"}, "moving_most_across_the_top": "the guest", "at_the_end": {"neighbours": {"B": {"count": 3, "shortest_Å": 1.97, "mean_Å": 2.0}, "Ti": {"count": 3, "shortest_Å": 2.46, "mean_Å": 2.59}}, "charge_e": -0.86, "volume_Å³": 19.1, "moment_μB": 0.0}, "jump_Å": 1.25, "neighbours_left_behind": 2, "other_atoms_that_moved_over_1_Å": [], "band": [[0.0, 0.0], [0.1, 0.03], [0.3, 0.13], [0.5, 0.22], [0.7, 0.25], [0.8, 0.24], [0.9, 0.2], [1.0, 0.16], [1.1, 0.12], [1.2, 0.11], [1.2, 0.1]], "moved_with_spin": false, "rise_in_the_cell's_pressure_from_start_to_top_GPa": 0.0, "estimated_change_at_a_relaxed_volume_eV": {"barrier": 0.0}}, "notes_on_the_results": {"doubts": ["At the start, a host atom lies over 1 Å from its place in the hop of the host's own atom.", "At the end, the guest lies over 1 Å from its place in the hop of the host's own atom."]}}, {"hop": 3, "cell": 3, "between_sites_of": "Ti", "doubts": ["Some of these results are doubtful; see the notes after them."], "barrier_eV": {"r²SCAN": 0.41, "PBEsol": 0.32, "RPBE": 0.41}, "end_over_start_eV": {"r²SCAN": 0.4, "PBEsol": 0.31, "RPBE": 0.41}, "substitution_energy_eV": {"r²SCAN": 3.72, "PBEsol": 3.47, "RPBE": 3.49}, "binding_to_the_vacancy_eV": {"r²SCAN": 0.69, "PBEsol": 0.69, "RPBE": 0.68}, "activation_over_the_host's_own_atom_eV": {"r²SCAN": -1.79, "PBEsol": -1.89, "RPBE": -1.73}, "barrier_of_the_host's_own_atom_eV": {"r²SCAN": 1.51, "PBEsol": 1.51, "RPBE": 1.46}, "vacancy's_formation_energy_with_no_guest_eV": {"r²SCAN": 3.97, "PBEsol": 4.35, "RPBE": 3.72}, "log10_of_the_hop's_rate_per_s": {"100 °C": {"r²SCAN": 7.3, "PBEsol": 8.6, "RPBE": 7.3, "spread": 1.3}, "400 °C": {"r²SCAN": 10.1, "PBEsol": 10.8, "RPBE": 10.1, "spread": 0.7}}, "in_r²SCAN": {"with_no_vacancy": {"distance_from_the_site_Å": 0.8, "neighbours": {"B": {"count": 4, "shortest_Å": 1.93, "mean_Å": 2.07}, "Ti": {"count": 4, "shortest_Å": 2.45, "mean_Å": 2.68}}, "charge_e": -0.58, "volume_Å³": 15.4, "moment_μB": 0.0}, "at_the_start": {"neighbours": {"B": {"count": 3, "shortest_Å": 1.9, "mean_Å": 1.99}, "Ti": {"count": 2, "shortest_Å": 2.53, "mean_Å": 2.54}}, "charge_e": -0.61, "volume_Å³": 16.6, "moment_μB": 0.0, "atoms_near": "B 0.90 0.53 1.58; B 0.61 0.77 -1.66; B 0.88 -1.03 -1.67; B 0.11 -1.06 2.22; Ti 2.47 0.38 -0.37; Ti 0.85 -2.37 0.42; B -1.63 1.86 -0.66; B -0.62 1.74 -2.06; B -2.65 0.53 -0.69; B -2.88 -1.06 -0.27; Ti -0.88 -2.48 -1.74; B -1.52 -0.07 2.81; B 1.76 0.04 -2.70; B 0.48 2.14 2.41; B -1.20 1.70 2.59; B 2.06 1.71 2.04; B -2.64 -0.82 -2.00"}, "at_the_top": {"neighbours": {"B": {"count": 4, "shortest_Å": 1.84, "mean_Å": 1.97}, "Ti": {"count": 1, "shortest_Å": 2.49, "mean_Å": 2.49}}, "charge_e": -0.9, "volume_Å³": 17.9, "moment_μB": 0.0, "atoms_near": "B 0.38 -0.72 -1.65; B 0.84 -0.44 1.61; B -1.57 0.90 -0.57; B -0.67 0.60 -2.09; Ti 2.39 -0.56 -0.40; B 0.45 1.25 2.48; B -2.72 -0.40 -0.66; B -1.58 2.40 0.36; B 0.08 -1.99 2.23; B -1.24 0.79 2.65; B 2.00 0.71 2.22; B 1.07 -2.33 -1.74; B 1.74 -1.01 -2.66; B -1.54 -0.96 2.82; Ti 0.84 -3.29 0.41; B -2.86 -1.99 -0.25; B 1.34 2.65 1.88; B -2.43 1.86 1.77; Ti 1.61 1.32 -2.86; B 2.89 1.96 -0.69; Ti -1.39 2.78 -1.79"}, "moving_most_across_the_top": "the guest", "at_the_end": {"neighbours": {"B": {"count": 4, "shortest_Å": 1.88, "mean_Å": 1.98}, "Ti": {"count": 1, "shortest_Å": 2.4, "mean_Å": 2.4}}, "charge_e": -0.59, "volume_Å³": 16.8, "moment_μB": 0.0}, "jump_Å": 1.31, "neighbours_left_behind": 2, "other_atoms_that_moved_over_1_Å": [], "band": [[0.0, 0.0], [0.1, 0.02], [0.1, -0.06], [0.2, 0.02], [0.4, 0.13], [0.7, 0.33], [0.9, 0.43], [1.3, 0.41]], "band's_warnings": ["neb_end_point"], "other_bands'_tops_eV": ["0.43 (to no well)"], "moved_with_spin": false, "rise_in_the_cell's_pressure_from_start_to_top_GPa": -0.31, "estimated_change_at_a_relaxed_volume_eV": {"barrier": 0.0}}, "notes_on_the_results": {"doubts": ["The end lies under 0.05 eV below the top, on the band or in the single points, so the guest may fall straight back.", "At the end, the guest lies over 1 Å from its place in the hop of the host's own atom."]}}, {"hop": 4, "cell": 3, "between_sites_of": "Ti", "no_binding": "The guest's places with and without the vacancy are 1.5 Å apart, so the difference between two sites might count as binding.", "doubts": ["At the start, the guest lies over 1 Å from its place in the hop of the host's own atom."], "barrier_eV": {"r²SCAN": 0.87, "PBEsol": 0.7, "RPBE": 0.78}, "end_over_start_eV": {"r²SCAN": 0.11, "PBEsol": 0.01, "RPBE": 0.06}, "substitution_energy_eV": {"r²SCAN": 4.27, "PBEsol": 3.94, "RPBE": 3.98}, "barrier_of_the_host's_own_atom_eV": {"r²SCAN": 2.16, "PBEsol": 2.25, "RPBE": 2.08}, "vacancy's_formation_energy_with_no_guest_eV": {"r²SCAN": 3.67, "PBEsol": 3.9, "RPBE": 3.43}, "log10_of_the_hop's_rate_per_s": {"100 °C": {"r²SCAN": 1.1, "PBEsol": 3.5, "RPBE": 2.4, "spread": 2.4}, "400 °C": {"r²SCAN": 6.6, "PBEsol": 7.9, "RPBE": 7.3, "spread": 1.3}}, "in_r²SCAN": {"with_no_vacancy": {"distance_from_the_site_Å": 0.7, "neighbours": {"B": {"count": 3, "shortest_Å": 1.89, "mean_Å": 2.14}, "Ti": {"count": 4, "shortest_Å": 2.46, "mean_Å": 2.53}}, "charge_e": -0.68, "volume_Å³": 15.4, "moment_μB": 0.0}, "at_the_start": {"neighbours": {"B": {"count": 3, "shortest_Å": 1.93, "mean_Å": 1.96}, "Ti": {"count": 3, "shortest_Å": 2.38, "mean_Å": 2.66}}, "charge_e": -0.65, "volume_Å³": 16.7, "moment_μB": 0.0, "atoms_near": "B -1.67 0.77 0.57; B -1.32 0.68 -1.31; B -0.13 -1.84 0.73; Ti 2.08 -0.71 0.93; B 2.18 0.57 -1.04; Ti -0.99 -0.48 2.42; B -1.52 2.37 0.14; Ti -2.55 -1.43 -0.44; B 1.24 0.69 2.62; B -0.59 -2.89 -0.54; B -1.33 -0.48 -2.69; B 1.86 2.29 -0.96; Ti 0.54 1.54 -2.85; B -3.04 0.21 1.31; B 0.45 -2.41 2.36; B 0.25 -0.92 -3.35; B 0.62 3.29 -1.30; B -0.44 3.57 0.03"}, "at_the_top": {"neighbours": {"B": {"count": 4, "shortest_Å": 1.97, "mean_Å": 2.07}, "Ti": {"count": 2, "shortest_Å": 2.38, "mean_Å": 2.63}}, "charge_e": -0.38, "volume_Å³": 15.4, "moment_μB": 0.0, "atoms_near": "B -1.52 1.14 -0.54; B 0.71 -0.05 1.91; B 1.50 -0.19 -1.42; B -2.19 -0.29 -0.02; Ti 1.57 -1.74 0.42; B 1.32 1.55 -1.43; B 1.56 1.42 1.72; B -2.06 -0.04 -1.88; B -0.68 -2.69 0.37; Ti -1.58 -1.33 2.01; B -1.00 2.74 -0.45; B 0.11 2.59 -1.79; B -0.89 0.79 2.95; Ti 3.16 1.15 -0.23; Ti -0.01 0.74 -3.30; Ti 1.30 3.29 0.12; B 1.64 -1.58 2.73; B 2.43 0.82 -2.53"}, "moving_most_across_the_top": "the guest", "at_the_end": {"neighbours": {"B": {"count": 5, "shortest_Å": 1.98, "mean_Å": 2.04}, "Ti": {"count": 3, "shortest_Å": 2.43, "mean_Å": 2.64}}, "charge_e": -0.6, "volume_Å³": 14.8, "moment_μB": 0.0}, "jump_Å": 1.87, "neighbours_left_behind": 5, "other_atoms_that_moved_over_1_Å": ["B 1.0"], "band": [[0.0, 0.0], [0.1, 0.11], [0.4, 0.24], [0.7, 0.03], [0.7, -0.01], [0.7, 0.12], [0.7, 0.48], [0.8, 0.78], [1.1, 0.9], [1.7, 0.32], [1.9, 0.17]], "other_bands'_tops_eV": ["0.93"], "moved_with_spin": false, "rise_in_the_cell's_pressure_from_start_to_top_GPa": -0.44, "estimated_change_at_a_relaxed_volume_eV": {"barrier": -0.01}}}], "run_times": ["r²SCAN relaxations and elastic bands in our DFT code, for a hop into a vacancy, 4 runs (119 atoms): 24 to 36 s each on one H200.", "searches for lower electronic states, and single points in r²SCAN, PBEsol and RPBE, in our DFT code, 6 runs (119 to 120 atoms): 23 to 74 s each on one H200.", "a search for paths on the learned potential PET-MAD-S 1.6, 4 runs (119 atoms): 90 to 899 s each on 4 vCPUs (AMD EPYC).", "r²SCAN relaxations and elastic bands in our DFT code, for a hop into a vacancy, 4 runs (119 atoms): 28 to 64 s each on one H100.", "searches for lower electronic states, and single points in r²SCAN, PBEsol and RPBE, in our DFT code, 9 runs (119 to 120 atoms): 24 to 79 s each on one H100.", "r²SCAN relaxations in our DFT code, of a guest on the host's site, 4 runs (120 atoms): 75 to 125 s each on 8 vCPUs (AMD EPYC 9755).", "r²SCAN relaxation of an element's crystal in our DFT code, 2 runs (2 to 4 atoms): 12 to 27 s each on 8 vCPUs (AMD EPYC).", "PBEsol relaxation of an element's crystal in our DFT code, 2 runs (2 to 4 atoms): 8 to 21 s each on 8 vCPUs (AMD EPYC).", "RPBE relaxation of an element's crystal in our DFT code, 2 runs (2 to 4 atoms): 8 to 36 s each on 8 vCPUs (AMD EPYC)."]}